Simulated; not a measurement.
{"formula": "LiAl(PO4)(OH)", "space_group": "P-1", "property": "permittivity and refractive index", "units": {}, "notes": ["The starting structure is a measured one from the Crystallography Open Database, with 18 atoms in the primitive cell.", "A method without structure_from relaxed the crystal itself. Its time sums all of its runs on this crystal, with any search of magnetic orders. A method with structure_from starts from that ground state, whose runs its time leaves out, and so does one with relaxed_again_from, which then relaxes the crystal by its own method. Runs on elements and free atoms, which many crystals share, are mostly left out too. Machines differ, so like runs' times can differ severalfold. K-points are counted before symmetry."], "notes_on_several_methods": [{"methods": ["B3LYP", "HSE06", "HSE06+D3", "HSEsol", "PBE0", "r²SCAN0", "r²SCANh"], "note": "The force constants come from a coarser k-mesh than usual, and are corrected by the change that r²SCAN shows between the two."}], "calculated": {"the local density approximation": [{"method": "LDA", "program": "our DFT code", "structure_from": "LDA", "calculation": "the dielectric response", "qualified_as": {"refractive index": "of the electrons alone, at long wavelengths", "birefringence": "of the electrons alone, at long wavelengths; in size"}, "values": {"static permittivity": 7.1, "electronic permittivity": 2.81, "refractive index": 1.68, "birefringence": 0.0354}, "details": {"static permittivity": "a mean over directions, with 7.13 along a, 6.81 across it in the plane of a and b, and 7.35 normal to that of the calculated P-1 cell", "electronic permittivity": "a mean over directions, with 2.87 along a, 2.81 across it in the plane of a and b, and 2.77 normal to that of the calculated P-1 cell", "refractive index": "a mean over directions, with 1.69 along a, 1.68 across it in the plane of a and b, and 1.66 normal to that of the calculated P-1 cell"}, "vCPU_hours": 0.14, "longest_run": "Our DFT code, LDA DFPT Γ-point phonons, permittivity and Born charges with their ground state (18 atoms, 72 k-points, further k-points of its own for the field's response): 31 s on 16 vCPUs (Intel Xeon)"}], "GGAs": [{"method": "BLYP", "program": "our DFT code", "structure_from": "BLYP", "calculation": "the dielectric response", "qualified_as": {"refractive index": "of the electrons alone, at long wavelengths", "birefringence": "of the electrons alone, at long wavelengths; in size"}, "values": {"static permittivity": 7.76, "electronic permittivity": 2.7, "refractive index": 1.64, "birefringence": 0.0312}, "details": {"static permittivity": "a mean over directions, with 7.81 along a, 7.35 across it in the plane of a and b, and 8.13 normal to that of the calculated P-1 cell", "electronic permittivity": "a mean over directions, with 2.74 along a, 2.7 across it in the plane of a and b, and 2.65 normal to that of the calculated P-1 cell", "refractive index": "a mean over directions, with 1.66 along a, 1.64 across it in the plane of a and b, and 1.63 normal to that of the calculated P-1 cell"}, "vCPU_hours": 0.093, "longest_run": "Our DFT code, BLYP DFPT Γ-point phonons, permittivity and Born charges with their ground state (18 atoms, 72 k-points, further k-points of its own for the field's response): 21 s on 16 vCPUs (AMD EPYC)"}, {"method": "PBE", "program": "our DFT code", "structure_from": "PBE", "calculation": "the dielectric response", "qualified_as": {"refractive index": "of the electrons alone, at long wavelengths", "birefringence": "of the electrons alone, at long wavelengths; in size"}, "values": {"static permittivity": 7.56, "electronic permittivity": 2.76, "refractive index": 1.66, "birefringence": 0.0321}, "details": {"static permittivity": "a mean over directions, with 7.5 along a, 7.23 across it in the plane of a and b, and 7.95 normal to that of the calculated P-1 cell", "electronic permittivity": "a mean over directions, with 2.8 along a, 2.75 across it in the plane of a and b, and 2.71 normal to that of the calculated P-1 cell", "refractive index": "a mean over directions, with 1.67 along a, 1.66 across it in the plane of a and b, and 1.65 normal to that of the calculated P-1 cell"}, "vCPU_hours": 0.47, "longest_run": "Our DFT code, PBE DFPT Γ-point phonons, permittivity and Born charges with their ground state (18 atoms, 72 k-points): 1.8 min on 16 vCPUs (AMD EPYC)"}, {"method": "PBEsol", "program": "our DFT code", "structure_from": "PBEsol", "calculation": "the dielectric response", "qualified_as": {"refractive index": "of the electrons alone, at long wavelengths", "birefringence": "of the electrons alone, at long wavelengths; in size"}, "values": {"static permittivity": 7.33, "electronic permittivity": 2.8, "refractive index": 1.67, "birefringence": 0.0342}, "details": {"static permittivity": "a mean over directions, with 7.3 along a, 7.02 across it in the plane of a and b, and 7.68 normal to that of the calculated P-1 cell", "electronic permittivity": "a mean over directions, with 2.85 along a, 2.8 across it in the plane of a and b, and 2.76 normal to that of the calculated P-1 cell", "refractive index": "a mean over directions, with 1.69 along a, 1.67 across it in the plane of a and b, and 1.66 normal to that of the calculated P-1 cell"}, "vCPU_hours": 0.08, "longest_run": "Our DFT code, PBEsol DFPT Γ-point phonons, permittivity and Born charges with their ground state (18 atoms, 72 k-points, further k-points of its own for the field's response): 18 s on 16 vCPUs (AMD EPYC)"}, {"method": "revPBE", "program": "our DFT code", "structure_from": "revPBE", "calculation": "the dielectric response", "qualified_as": {"refractive index": "of the electrons alone, at long wavelengths", "birefringence": "of the electrons alone, at long wavelengths; in size"}, "values": {"static permittivity": 7.84, "electronic permittivity": 2.72, "refractive index": 1.65, "birefringence": 0.0317}, "details": {"static permittivity": "a mean over directions, with 7.77 along a, 7.46 across it in the plane of a and b, and 8.27 normal to that of the calculated P-1 cell", "electronic permittivity": "a mean over directions, with 2.77 along a, 2.72 across it in the plane of a and b, and 2.68 normal to that of the calculated P-1 cell", "refractive index": "a mean over directions, with 1.66 along a, 1.65 across it in the plane of a and b, and 1.64 normal to that of the calculated P-1 cell"}, "vCPU_hours": 0.18, "longest_run": "Our DFT code, revPBE DFPT Γ-point phonons, permittivity and Born charges with their ground state (18 atoms, 60 k-points, further k-points of its own for the field's response): 40 s on 16 vCPUs (Intel Xeon)"}, {"method": "RPBE", "program": "our DFT code", "structure_from": "RPBE", "calculation": "the dielectric response", "qualified_as": {"refractive index": "of the electrons alone, at long wavelengths", "birefringence": "of the electrons alone, at long wavelengths; in size"}, "values": {"static permittivity": 7.89, "electronic permittivity": 2.72, "refractive index": 1.65, "birefringence": 0.0314}, "details": {"static permittivity": "a mean over directions, with 7.84 along a, 7.52 across it in the plane of a and b, and 8.31 normal to that of the calculated P-1 cell", "electronic permittivity": "a mean over directions, with 2.76 along a, 2.72 across it in the plane of a and b, and 2.67 normal to that of the calculated P-1 cell", "refractive index": "a mean over directions, with 1.66 along a, 1.65 across it in the plane of a and b, and 1.63 normal to that of the calculated P-1 cell"}, "vCPU_hours": 0.16, "longest_run": "Our DFT code, RPBE DFPT Γ-point phonons, permittivity and Born charges with their ground state (18 atoms, 60 k-points, further k-points of its own for the field's response): 37 s on 16 vCPUs (AMD EPYC)"}], "GGAs with dispersion forces": [{"method": "PBE+D3", "program": "our DFT code", "structure_from": "PBE+D3", "calculation": "the dielectric response", "qualified_as": {"refractive index": "of the electrons alone, at long wavelengths", "birefringence": "of the electrons alone, at long wavelengths; in size"}, "values": {"static permittivity": 7.32, "electronic permittivity": 2.78, "refractive index": 1.67, "birefringence": 0.0327}, "details": {"static permittivity": "a mean over directions, with 7.19 along a, 7.05 across it in the plane of a and b, and 7.72 normal to that of the calculated P-1 cell", "electronic permittivity": "a mean over directions, with 2.82 along a, 2.77 across it in the plane of a and b, and 2.73 normal to that of the calculated P-1 cell", "refractive index": "a mean over directions, with 1.68 along a, 1.66 across it in the plane of a and b, and 1.65 normal to that of the calculated P-1 cell"}, "vCPU_hours": 1.4, "longest_run": "Our DFT code, PBE+D3 DFPT Γ-point phonons, permittivity and Born charges with their ground state (18 atoms, 72 k-points): 5.4 min on 16 vCPUs (AMD EPYC)"}, {"method": "revPBE+D3", "program": "our DFT code", "structure_from": "revPBE+D3", "calculation": "the dielectric response", "qualified_as": {"refractive index": "of the electrons alone, at long wavelengths", "birefringence": "of the electrons alone, at long wavelengths; in size"}, "values": {"static permittivity": 7.3, "electronic permittivity": 2.77, "refractive index": 1.66, "birefringence": 0.033}, "details": {"static permittivity": "a mean over directions, with 7.11 along a, 7.05 across it in the plane of a and b, and 7.73 normal to that of the calculated P-1 cell", "electronic permittivity": "a mean over directions, with 2.81 along a, 2.76 across it in the plane of a and b, and 2.72 normal to that of the calculated P-1 cell", "refractive index": "a mean over directions, with 1.68 along a, 1.66 across it in the plane of a and b, and 1.65 normal to that of the calculated P-1 cell"}, "vCPU_hours": 0.089, "longest_run": "Our DFT code, revPBE+D3 DFPT Γ-point phonons, permittivity and Born charges with their ground state (18 atoms, 72 k-points, further k-points of its own for the field's response): 20 s on 16 vCPUs (AMD EPYC)"}], "meta-GGAs": [{"method": "r²SCAN", "program": "our DFT code", "structure_from": "r²SCAN", "calculation": "the dielectric response", "qualified_as": {"refractive index": "of the electrons alone, at long wavelengths", "birefringence": "of the electrons alone, at long wavelengths; in size"}, "values": {"static permittivity": 6.89, "electronic permittivity": 2.64, "refractive index": 1.62, "birefringence": 0.0287}, "details": {"static permittivity": "a mean over directions, with 6.78 along a, 6.63 across it in the plane of a and b, and 7.25 normal to that of the calculated P-1 cell", "electronic permittivity": "a mean over directions, with 2.68 along a, 2.63 across it in the plane of a and b, and 2.6 normal to that of the calculated P-1 cell", "refractive index": "a mean over directions, with 1.64 along a, 1.62 across it in the plane of a and b, and 1.61 normal to that of the calculated P-1 cell"}, "vCPU_hours": 0.098, "longest_run": "Our DFT code, r²SCAN DFPT Γ-point phonons, permittivity and Born charges with their ground state (18 atoms, 72 k-points, further k-points of its own for the field's response): 22 s on 16 vCPUs (AMD EPYC)"}, {"method": "r²SCAN", "program": "VASP 6.6.1", "structure_from": "r²SCAN", "calculation": "the dielectric response", "qualified_as": {"refractive index": "of the electrons alone, at long wavelengths", "birefringence": "of the electrons alone, at long wavelengths; in size"}, "notes": ["VASP calculated the response to a field from finite fields, and the vibrations at Γ from displacements in r²SCAN, for the crystal as our DFT code relaxed it."], "values": {"static permittivity": 6.76, "electronic permittivity": 2.63, "refractive index": 1.62, "birefringence": 0.0282}, "details": {"static permittivity": "a mean over directions, with 6.63 along a, 6.5 across it in the plane of a and b, and 7.14 normal to that of the calculated P-1 cell", "electronic permittivity": "a mean over directions, with 2.67 along a, 2.63 across it in the plane of a and b, and 2.6 normal to that of the calculated P-1 cell", "refractive index": "a mean over directions, with 1.64 along a, 1.62 across it in the plane of a and b, and 1.61 normal to that of the calculated P-1 cell"}}, {"method": "r²SCAN", "program": "our DFT code", "structure_from": "r²SCAN+rVV10", "calculation": "the dielectric response", "qualified_as": {"refractive index": "of the electrons alone, at long wavelengths", "birefringence": "of the electrons alone, at long wavelengths; in size"}, "values": {"electronic permittivity": 2.65, "refractive index": 1.63, "birefringence": 0.0292}, "details": {"electronic permittivity": "a mean over directions, with 2.69 along a, 2.64 across it in the plane of a and b, and 2.61 normal to that of the calculated P-1 cell", "refractive index": "a mean over directions, with 1.64 along a, 1.63 across it in the plane of a and b, and 1.62 normal to that of the calculated P-1 cell"}, "vCPU_hours": 0.79, "longest_run": "Our DFT code, r²SCAN+rVV10 finite-difference Γ-point phonons with their ground state (18 atoms, 72 k-points): 2.8 min on 16 vCPUs (Intel Xeon)", "time_is_shared_with": ["r²SCAN+rVV10"]}, {"method": "r²SCAN", "program": "our DFT code", "structure_from": "r²SCAN+D4", "calculation": "the dielectric response", "qualified_as": {"refractive index": "of the electrons alone, at long wavelengths", "birefringence": "of the electrons alone, at long wavelengths; in size"}, "values": {"electronic permittivity": 2.64, "refractive index": 1.63, "birefringence": 0.0289}, "details": {"electronic permittivity": "a mean over directions, with 2.69 along a, 2.64 across it in the plane of a and b, and 2.61 normal to that of the calculated P-1 cell", "refractive index": "a mean over directions, with 1.64 along a, 1.62 across it in the plane of a and b, and 1.61 normal to that of the calculated P-1 cell"}, "vCPU_hours": 0.7, "longest_run": "Our DFT code, r²SCAN+D4 finite-difference Γ-point phonons with their ground state (18 atoms, 72 k-points): 2.4 min on 16 vCPUs (AMD EPYC)", "time_is_shared_with": ["r²SCAN+D4"]}, {"method": "r²SCAN+D3", "program": "our DFT code", "structure_from": "r²SCAN+D3", "calculation": "the dielectric response", "qualified_as": {"refractive index": "of the electrons alone, at long wavelengths", "birefringence": "of the electrons alone, at long wavelengths; in size"}, "values": {"static permittivity": 6.8, "electronic permittivity": 2.65, "refractive index": 1.63, "birefringence": 0.0289}, "details": {"static permittivity": "a mean over directions, with 6.68 along a, 6.56 across it in the plane of a and b, and 7.17 normal to that of the calculated P-1 cell", "electronic permittivity": "a mean over directions, with 2.69 along a, 2.64 across it in the plane of a and b, and 2.61 normal to that of the calculated P-1 cell", "refractive index": "a mean over directions, with 1.64 along a, 1.62 across it in the plane of a and b, and 1.62 normal to that of the calculated P-1 cell"}, "vCPU_hours": 0.14, "longest_run": "Our DFT code, r²SCAN+D3 DFPT Γ-point phonons, permittivity and Born charges with their ground state (18 atoms, 72 k-points, further k-points of its own for the field's response): 31 s on 16 vCPUs (Intel Xeon)"}, {"method": "r²SCAN+D4", "program": "our DFT code", "structure_from": "r²SCAN+D4", "calculation": "the dielectric response", "values": {"static permittivity": 6.81}, "details": {"static permittivity": "a mean over directions, with 6.7 along a, 6.58 across it in the plane of a and b, and 7.16 normal to that of the calculated P-1 cell"}, "vCPU_hours": 0.7, "longest_run": "Our DFT code, r²SCAN+D4 finite-difference Γ-point phonons with their ground state (18 atoms, 72 k-points): 2.4 min on 16 vCPUs (AMD EPYC)", "time_is_shared_with": ["r²SCAN"]}, {"method": "r²SCAN+rVV10", "program": "our DFT code", "structure_from": "r²SCAN+rVV10", "calculation": "the dielectric response", "values": {"static permittivity": 6.83}, "details": {"static permittivity": "a mean over directions, with 6.7 along a, 6.59 across it in the plane of a and b, and 7.19 normal to that of the calculated P-1 cell"}, "vCPU_hours": 0.79, "longest_run": "Our DFT code, r²SCAN+rVV10 finite-difference Γ-point phonons with their ground state (18 atoms, 72 k-points): 2.8 min on 16 vCPUs (Intel Xeon)", "time_is_shared_with": ["r²SCAN"]}], "hybrid functionals": [{"method": "B3LYP", "program": "our DFT code", "structure_from": "B3LYP", "calculation": "the dielectric response", "qualified_as": {"refractive index": "of the electrons alone, at long wavelengths", "birefringence": "of the electrons alone, at long wavelengths; in size"}, "values": {"static permittivity": 7.2, "electronic permittivity": 2.57, "refractive index": 1.6, "birefringence": 0.0288}, "details": {"static permittivity": "a mean over directions, with 7.19 along a, 6.84 across it in the plane of a and b, and 7.55 normal to that of the calculated P-1 cell", "electronic permittivity": "a mean over directions, with 2.61 along a, 2.56 across it in the plane of a and b, and 2.53 normal to that of the calculated P-1 cell", "refractive index": "a mean over directions, with 1.61 along a, 1.6 across it in the plane of a and b, and 1.59 normal to that of the calculated P-1 cell"}, "vCPU_hours": 16, "longest_run": "Our DFT code, B3LYP DFPT Γ-point phonons with their ground state (18 atoms, 36 k-points): 58 min on 16 vCPUs (AMD EPYC)"}, {"method": "HSE06", "program": "our DFT code", "structure_from": "HSE06", "calculation": "the dielectric response", "qualified_as": {"refractive index": "of the electrons alone, at long wavelengths", "birefringence": "of the electrons alone, at long wavelengths; in size"}, "values": {"static permittivity": 6.99, "electronic permittivity": 2.59, "refractive index": 1.61, "birefringence": 0.0293}, "details": {"static permittivity": "a mean over directions, with 6.92 along a, 6.69 across it in the plane of a and b, and 7.36 normal to that of the calculated P-1 cell", "electronic permittivity": "a mean over directions, with 2.63 along a, 2.59 across it in the plane of a and b, and 2.55 normal to that of the calculated P-1 cell", "refractive index": "a mean over directions, with 1.62 along a, 1.61 across it in the plane of a and b, and 1.6 normal to that of the calculated P-1 cell"}, "vCPU_hours": 4.1, "longest_run": "Our DFT code, HSE06 DFPT Γ-point phonons with their ground state (18 atoms, 36 k-points): 10 min on 16 vCPUs (AMD EPYC)"}, {"method": "HSE06+D3", "program": "our DFT code", "structure_from": "HSE06+D3", "calculation": "the dielectric response", "qualified_as": {"refractive index": "of the electrons alone, at long wavelengths", "birefringence": "of the electrons alone, at long wavelengths; in size"}, "values": {"static permittivity": 6.78, "electronic permittivity": 2.61, "refractive index": 1.62, "birefringence": 0.0294}, "details": {"static permittivity": "a mean over directions, with 6.64 along a, 6.53 across it in the plane of a and b, and 7.17 normal to that of the calculated P-1 cell", "electronic permittivity": "a mean over directions, with 2.65 along a, 2.6 across it in the plane of a and b, and 2.57 normal to that of the calculated P-1 cell", "refractive index": "a mean over directions, with 1.63 along a, 1.61 across it in the plane of a and b, and 1.6 normal to that of the calculated P-1 cell"}, "vCPU_hours": 4.2, "longest_run": "Our DFT code, HSE06+D3 DFPT Γ-point phonons with their ground state (18 atoms, 36 k-points): 11 min on 16 vCPUs (AMD EPYC)"}, {"method": "HSEsol", "program": "our DFT code", "structure_from": "HSEsol", "calculation": "the dielectric response", "qualified_as": {"refractive index": "of the electrons alone, at long wavelengths", "birefringence": "of the electrons alone, at long wavelengths; in size"}, "values": {"static permittivity": 6.84, "electronic permittivity": 2.62, "refractive index": 1.62, "birefringence": 0.03}, "details": {"static permittivity": "a mean over directions, with 6.78 along a, 6.56 across it in the plane of a and b, and 7.19 normal to that of the calculated P-1 cell", "electronic permittivity": "a mean over directions, with 2.66 along a, 2.62 across it in the plane of a and b, and 2.58 normal to that of the calculated P-1 cell", "refractive index": "a mean over directions, with 1.63 along a, 1.62 across it in the plane of a and b, and 1.61 normal to that of the calculated P-1 cell"}, "vCPU_hours": 5.9, "longest_run": "Our DFT code, HSEsol DFPT Γ-point phonons with their ground state (18 atoms, 36 k-points): 19 min on 16 vCPUs (AMD EPYC)"}, {"method": "PBE0", "program": "our DFT code", "structure_from": "PBE0", "calculation": "the dielectric response", "qualified_as": {"refractive index": "of the electrons alone, at long wavelengths", "birefringence": "of the electrons alone, at long wavelengths; in size"}, "values": {"static permittivity": 6.98, "electronic permittivity": 2.59, "refractive index": 1.61, "birefringence": 0.0292}, "details": {"static permittivity": "a mean over directions, with 6.91 along a, 6.69 across it in the plane of a and b, and 7.34 normal to that of the calculated P-1 cell", "electronic permittivity": "a mean over directions, with 2.63 along a, 2.58 across it in the plane of a and b, and 2.55 normal to that of the calculated P-1 cell", "refractive index": "a mean over directions, with 1.62 along a, 1.61 across it in the plane of a and b, and 1.6 normal to that of the calculated P-1 cell"}, "vCPU_hours": 7.0, "longest_run": "Our DFT code, PBE0 DFPT Γ-point phonons with their ground state (18 atoms, 36 k-points): 23 min on 16 vCPUs (AMD EPYC)"}, {"method": "r²SCAN0", "program": "our DFT code", "structure_from": "r²SCAN0", "calculation": "the dielectric response", "qualified_as": {"refractive index": "of the electrons alone, at long wavelengths", "birefringence": "of the electrons alone, at long wavelengths; in size"}, "values": {"static permittivity": 6.64, "electronic permittivity": 2.53, "refractive index": 1.59, "birefringence": 0.0268}, "details": {"static permittivity": "a mean over directions, with 6.51 along a, 6.39 across it in the plane of a and b, and 7.01 normal to that of the calculated P-1 cell", "electronic permittivity": "a mean over directions, with 2.57 along a, 2.53 across it in the plane of a and b, and 2.5 normal to that of the calculated P-1 cell", "refractive index": "a mean over directions, with 1.6 along a, 1.59 across it in the plane of a and b, and 1.58 normal to that of the calculated P-1 cell"}, "vCPU_hours": 9.4, "longest_run": "Our DFT code, r²SCAN0 DFPT Γ-point phonons with their ground state (18 atoms, 36 k-points): 31 min on 16 vCPUs (Intel Xeon)"}, {"method": "r²SCANh", "program": "our DFT code", "structure_from": "r²SCANh", "calculation": "the dielectric response", "qualified_as": {"refractive index": "of the electrons alone, at long wavelengths", "birefringence": "of the electrons alone, at long wavelengths; in size"}, "values": {"static permittivity": 6.78, "electronic permittivity": 2.59, "refractive index": 1.61, "birefringence": 0.0283}, "details": {"static permittivity": "a mean over directions, with 6.66 along a, 6.53 across it in the plane of a and b, and 7.14 normal to that of the calculated P-1 cell", "electronic permittivity": "a mean over directions, with 2.63 along a, 2.58 across it in the plane of a and b, and 2.55 normal to that of the calculated P-1 cell", "refractive index": "a mean over directions, with 1.62 along a, 1.61 across it in the plane of a and b, and 1.6 normal to that of the calculated P-1 cell"}, "vCPU_hours": 13, "longest_run": "Our DFT code, r²SCANh DFPT Γ-point phonons with their ground state (18 atoms, 36 k-points): 46 min on 16 vCPUs (Intel Xeon)"}]}}